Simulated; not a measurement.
{"formula": "Fe5Pd", "space_group": "Cmmm", "property": "magnetocrystalline anisotropy and orbital moments", "method": {"name": "r²SCAN with spin–orbit coupling, in the projected form, by second variation, summed by tetrahedra", "program": "dft", "known_error": "On 20 ferromagnetic metals in our tests, given their measured structures and orders, it had the measured easy direction for 16 and the anisotropy constant within a factor of two for 10, but another order can reverse its sign. r²SCAN has no unique form for spins that can tilt. On 60 random magnets with small cells, in the DFT code but with smearing, older PAW data and coarser k-meshes, the spin–orbit part in its multicollinear form, which we trust less, differed from the projected form's by a median of 21%, and had the other sign for 6. In the projected form, second variation came within 10% of self-consistent runs for 56 of the 58 of those that had both."}, "notes": ["The anisotropy field is 2K/M, the magnetic hardness is √(K/μ₀M²), and the bound on the energy product is for a coercivity as large as that field.", "The anisotropy is for 0 K, and includes the dipolar energy. We haven't tested the orbital moments against measurements.", "An element's sites are numbered as they come in the structure.", "The remaining notes are on the crystal's structure and ground state.", "r²SCAN puts the magnetic metals Cr, Fe and Co too low in energy beside many of their compounds, so one that has been made can seem unstable, most of all where that element is among its competing phases.", "r²SCAN can give a metal moments that are too large, or that the real one lacks, and can choose the wrong order."], "structure": {"cell": {"a": 2.973, "b": 12.293, "c": 4.112}, "sites": [["Fe", "2a", 0, 0, 0], ["Fe", "4i", 0, 0.332, 0], ["Fe", "4j", 0, 0.1717, 0.5], ["Pd", "2c", 0.5, 0, 0.5]], "relaxed_in": "r²SCAN", "starting_structure": "a calculated one from the Alexandria database"}, "values": {"anisotropy_constant_MJ_per_m3": 0.22, "anisotropy_energy_meV_per_magnetic_atom": 0.02, "easy_axis": "b", "hard_axis": "a", "direction_is_clear_of_the_k_point_error": true, "anisotropy_field_T": 0.24, "magnetic_hardness_parameter": 0.23, "bound_on_the_energy_product_kJ_per_m3": 386, "spin_magnetisation_T": 2.25, "orbital_moments_μB": {"spins along b": {"Fe1": 0.05, "Fe2": 0.053, "Fe3": 0.055, "Pd": 0.047}, "spins along c": {"Fe1": 0.063, "Fe2": 0.051, "Fe3": 0.047, "Pd": 0.045}}}, "ground_state": {"method": "r²SCAN", "program": "dft", "energy_above_hull_meV_per_atom": 29, "magnetic_order": "ferromagnetic"}, "notes_on_the_results": {"notes": ["Spin–orbit coupling is added to the collinear state by second variation. In r²SCAN the spin moments within atomic spheres are Fe1 3.12, Fe2 2.84, Fe3 2.95, Pd 0.49 μB. The magnetic atoms are taken to be those of Fe1, Fe2 and Fe3.", "The easiest direction is b. Spins along c cost 0.0203 meV per magnetic atom more, and along a, the hardest, 0.0443. The barrier between the first two is K = 0.216 MJ/m³, to within about 0.038 from the k-points and how they are summed.", "In meV per magnetic atom, the energy along c less that along b is made of +0.0224 from spin–orbit coupling in second variation with smearing, −0.0023 from removing the smearing and +0.0002 from the dipolar fields between the atoms (without a sample's shape). Half the change in each element's spin–orbit energy is Fe +0.0195, Pd +0.0023. That splits what two elements cause together equally between them, and would add up to the first part if second order were exact.", "Orbital moments are means over a site's atoms, projected on orthogonalised (Löwdin) atomic orbitals, in second variation, and positive where parallel to the atom's spin.", "The dipolar part is summed over the spin density of the run without spin–orbit coupling. It leaves out each atom's field on itself, taking an atom to be all the points that lie nearest to it. With touching spheres as the atoms, it would be +0.0003 meV per magnetic atom, in place of +0.0002.", "In its projected form, r²SCAN sees the spin density only along the direction that is being tested, so a tilt of the spins away from that direction has no exchange field.", "The finest k-mesh has 5,400 points. The directions' energies are summed on it by tetrahedra, which have no smearing but converge more slowly with the k-mesh. The density, the spin and orbital moments and the elements' shares have a Gaussian smearing of 0.1 eV. The PAW data and the cutoff, of 561 eV, are the defaults of the DFT code."]}, "run_times": {"this_property": ["r²SCAN single point (6 atoms, 675 k-points, spin-polarised): 31 s on 4 vCPUs (Intel Xeon).", "NumPy and SciPy, dipolar sum over the spin density: 4 s on 4 vCPUs (Intel Xeon).", "r²SCAN single point with force-theorem magnetic anisotropy, continued from the converged state (6 atoms, 675 k-points, 5,400-point k-mesh for the non-self-consistent bands, spin-polarised): 5.2 min on 4 vCPUs (Intel Xeon).", "Together these used 23 vCPU-minutes."]}}